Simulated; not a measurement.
{"formula": "TiVRu2", "space_group": "Fm-3m", "property": "magnetic ordering temperature, exchange couplings and magnons", "method": {"name": "r²SCAN linear response, with a classical Monte Carlo", "program": "The DFT code and UppASD 6.0.2"}, "notes": ["The spins are turned slightly, with all the electrons free to relax, and the energy is mapped on E = −Σ J e·e over pairs of unit vectors, so a positive J favours parallel spins.", "The Curie–Weiss temperature is much rougher than an ordering temperature, and can have the wrong sign where couplings compete.", "A coupling's neighbours are the number of such pairs that an atom of its first site has, on average.", "The remaining notes are on the crystal's structure and ground state.", "r²SCAN can give a metal moments that are too large, or that the real one lacks, and can choose the wrong order."], "caution": "Some of these results are doubtful; see the notes after them.", "values": {"neel_temperature_K": 37, "mean_field_temperature_K": 59, "curie_weiss_temperature_K": -42, "model_keeps_the_order": true, "magnon_bandwidth_meV": 99, "fastest_magnon_speed_km_per_s": 36, "mean_spins_with_what_they_induce_μB": {"V": 0.61}, "chief_couplings": [{"pair": "V–V", "distance_Å": 4.28, "neighbours": 8, "spins": "opposed", "J_meV": -3.06}, {"pair": "V–V", "distance_Å": 4.28, "neighbours": 4, "spins": "parallel", "J_meV": -1.86}, {"pair": "V–V", "distance_Å": 6.06, "neighbours": 2, "spins": "parallel", "J_meV": -0.52}, {"pair": "V–V", "distance_Å": 6.06, "neighbours": 4, "spins": "parallel", "J_meV": -0.03}, {"pair": "V–V", "distance_Å": 7.42, "neighbours": 16, "spins": "opposed", "J_meV": 0.51}, {"pair": "V–V", "distance_Å": 7.42, "neighbours": 8, "spins": "parallel", "J_meV": 0.26}, {"pair": "V–V", "distance_Å": 8.56, "neighbours": 8, "spins": "parallel", "J_meV": 0.88}, {"pair": "V–V", "distance_Å": 8.56, "neighbours": 4, "spins": "parallel", "J_meV": 0.63}, {"pair": "V–V", "distance_Å": 9.58, "neighbours": 24, "spins": "67% opposed", "J_meV": 0.16}, {"pair": "V–V", "distance_Å": 11.33, "neighbours": 16, "spins": "parallel", "J_meV": -0.09}, {"pair": "V–V", "distance_Å": 11.33, "neighbours": 32, "spins": "opposed", "J_meV": -0.04}, {"pair": "V–V", "distance_Å": 12.11, "neighbours": 4, "spins": "parallel", "J_meV": -0.41}, {"pair": "V–V", "distance_Å": 12.11, "neighbours": 2, "spins": "parallel", "J_meV": -0.14}]}, "structure": {"cell": {"a": 6.056}, "sites": [["Ti", "4a", 0, 0, 0], ["V", "4b", 0.5, 0.5, 0.5], ["Ru", "8c", 0.25, 0.25, 0.25]], "relaxed_in": "r²SCAN", "starting_structure": "a calculated one from the Materials Project"}, "ground_state": {"method": "r²SCAN", "program": "dft", "energy_above_hull_meV_per_atom": 38, "magnetic_order": "antiferromagnetic"}, "notes_on_the_results": {"notes": ["In this calculation it is a metal.", "All of one atom's couplings add up to: V +18.7 meV. In such a sum each counts as positive where it favours this order. The model fades them out between 12 and 24 Å, and each sum is of the faded ones, though the chief couplings are given whole. Pairs that the crystal's symmetry relates have different couplings in this order, which no Heisenberg model on a rigid lattice would give. One cause may be that the order strains the cell, so that the pairs' lengths differ from those listed by up to 0.03 Å. The couplings are therefore averaged for all but the magnons, and then add up to: V +15.1 meV. In the model, parallel spins lie 13 meV per spin above this order, with the structure held.", "In the model this order is stable against every small turn, so no spiral, canting or other order lies lower.", "Moments this small change their size as they turn, which the model leaves out, so the temperatures may be wrong by a factor of two or more. Couplings that oppose this order cancel 64% of those that favour it. The Monte Carlo's figure is sensitive to errors in that share.", "The magnons are from linear spin-wave theory without anisotropy. The long waves' speed in the slowest direction couldn't be settled. The higher magnons would be broadened by the electrons' spin flips. The model holds these small moments at a fixed size, so its magnons may be far off.", "The response is on a k-mesh of 864 points, with a smearing of 0.1 eV.", "A metal's distant couplings converge slowly. In our test on 142 metals of up to 16 atoms, by the force theorem, a k-mesh 1.5 times as fine, with the couplings faded out by 36 Å, changed the mean-field temperature by a median 1%. It changed those stiffnesses and magnon speeds that we would give as values by a median 3%, and one in ten by over 14%, and it reversed the order's stability against small turns in 9 of the metals.", "The remaining notes are on the crystal's structure and ground state.", "In its magnetic order, a distortion strains the crystal by up to 0.4%, which is averaged out in the structure that is given."]}, "run_times": {"this_property": ["r²SCAN single point (8 atoms, 150 k-points, spin-polarised, light settings): 9 s on 4 vCPUs (AMD EPYC).", "r²SCAN single point with exchange couplings (8 atoms, 864 k-points, spin-polarised): 10 min on 8 vCPUs (Intel Xeon).", "UppASD, classical Heisenberg Monte Carlo temperature scan with the model's ground state and spin waves (2 spins and 1,054 couplings per cell, supercells of some thousands of spins): 7.3 min on 2 vCPUs (AMD EPYC).", "Together these used 99 vCPU-minutes."]}}